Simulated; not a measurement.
{"formula": "ZnSiP2", "space_group": "I-42d", "property": "core-level binding energy in X-ray photoemission", "of": {"line": "Zn 2p3/2"}, "method": {"name": "HSE06 without the valence electrons' spin–orbit coupling, with a core electron taken out of one atom in a supercell of 64 atoms, and the valence electrons relaxed (ΔSCF)", "program": "dft", "known_error": "In our tests without moments, this calculation in HSE06 put 15 measured lines of elements past Ti too low by 0.4 to 2.8 eV, so only differences between one element's crystals should be set against measurements."}, "notes": ["The hole leaves the supercell charged. The DFT code adds 0.20 eV for its periodic images, with the electrons' permittivity of 9.5 to 9.6 that it gives in r²SCAN.", "Counted from the valence band's top, an energy tells as much of that top as of the atom's charge, and a spectrum that is counted from the Fermi level would lie higher.", "The energies are the calculation's own, with no measured line to set their scale. In the supercell, the DFT code's search for a lower state of the electrons was off. Satellites, vibrations and surfaces are left out.", "The remaining notes are on the crystal's structure and ground state.", "The gap in r²SCAN is typically 20 to 30% too narrow, by our tests."], "structure": {"cell": {"a": 5.378, "c": 10.466}, "sites": [["Zn", "4a", 0, 0, 0], ["Si", "4b", 0, 0, 0.5], ["P", "8d", 0.2668, 0.25, 0.125]], "relaxed_in": "r²SCAN", "starting_structure": "a calculated one from the Open Quantum Materials Database"}, "values": {"binding_energy_from_the_valence_band_top_eV": 1018.19, "counted_from": "the valence band's top"}, "ground_state": {"method": "r²SCAN", "program": "dft", "energy_above_hull_meV_per_atom": 0, "magnetic_order": "none"}, "notes_on_the_results": {"notes": ["The same calculation in plain r²SCAN gives 1023.84 eV. Part of that difference is the core's own, and alike in all of the element's crystals."]}, "run_times": {"this_property": ["HSE06 single point (8 atoms, 72 k-points): 10 s on 16 vCPUs (AMD EPYC).", "r²SCAN DFPT permittivity and Born charges with their ground state (8 atoms, 147 k-points, 147-point k-mesh for the density and further k-points of its own for the field's response): 14 s on 16 vCPUs (AMD EPYC).", "pydefect, image-charge correction: 1 s on 4 vCPUs (AMD EPYC).", "HSE06 ΔSCF core-level binding energy from a ground state and a spin-polarised core-hole run (64 atoms, 9 k-points): 11 min on 32 vCPUs (AMD EPYC).", "r²SCAN single point (8 atoms, 72 k-points): 4 s on 4 vCPUs (AMD EPYC).", "r²SCAN ΔSCF core-level binding energy from a ground state and a spin-polarised core-hole run (64 atoms, 9 k-points): 68 s on 16 vCPUs (AMD EPYC).", "Together these used 6.4 vCPU-hours."]}}